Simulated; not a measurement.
{"material": "amorphous SiO₂/largely crystalline HfO₂ with an oxide layer of 75% V and 25% Ge", "family": "dipole layers between amorphous silica and largely crystalline hafnia", "design": {"dopant": "Ge", "codopant": "V", "share": 75}, "added_cations_1e14_per_cm2": {"Ge": 1.81, "V": 5.44}, "method": "Learned potentials made this structure. NEP89 quenched the two films, and PET-MAD relaxed them, and then, with every mass set to 25 u, melted the middle of the stack at 5000 K, held it at 3200 K for 4.5 ps, cooled it to 1400 K in 9 ps and then to 100 K, and relaxed it. r²SCAN at 500 eV (PAW, Γ point, dipole correction) then relaxed it for up to 12 steps, towards 0.12 eV/Å. Atoms tagged 0 stayed where the potentials put them, and those tagged 2 moved as one body. The undoped stacks' and crystalline oxides' values were calculated beforehand in the DFT code, with the same PAW files. A threshold shift is the vacuum step of a blank, which is the same stack with a layer of HfO₂, less this stack's.", "check_against_measurements": "This method missed its check: for six elements, differences between mean shifts were 0.32 V off, where 0.25 was allowed and predicting no change gives 0.44. That supports a large change's direction, and not its size. The other quantities are unchecked. No measured shift was compared for Ge. No measured shift was compared for V.", "limits": "There is no silicon channel, gate metal or fixed charge, and the layer was put at the interface by hand. The potentials have no explicit long-range electrostatics. PET-MAD's energies favour large dipoles more than r²SCAN's do, so it probably exaggerates differences between layers. The slab's free faces can set its gap. The melt's height is fixed by an assumed volume for each oxide, which the added thickness mostly repeats.", "note": "This is one small glass. Its step scatters from glass to glass by 0.6 to 1.2 V, depending on the layer, so only the mean of many is a prediction. A state's shares are as the DFT code divides it among the atoms, and another division would give other shares.", "zero_of_the_shifts": "The blank only adds HfO₂ to HfO₂, which should shift nothing, yet its vacuum step lies 0.26 ± 0.05 V from that of the stack with no layer, for an unknown cause. So the zero of these shifts is unsure by about that much, and those from the blank were mostly more negative than the measured ones.", "threshold_shift_of_all_cells_V": {"mean": -0.283, "standard_error": 0.065, "cells": 126, "mean_from_the_stack_with_no_layer": -0.012}, "r2SCAN": {"vacuum_step_hafnia_less_silica_eV": -1.778, "slab_gap_eV": 1.831, "highest_filled_state_shares": {"Si": 0.0, "O": 0.92, "Hf": 0.06, "Ge": 0.0, "V": 0.01}, "lowest_empty_state_shares": {"Si": 0.0, "O": 0.22, "Hf": 0.01, "Ge": 0.0, "V": 0.77}, "threshold_shift_V": 0.299, "largest_force_left_eV_per_angstrom": 0.072, "dopants": {"Ge": {"effective_coordination_number": 4.61, "oxygen_bond_angstrom": 1.802, "share_of_its_oxygens_on_Si": 0.3, "share_of_its_oxygens_on_Hf": 0.6}, "V": {"effective_coordination_number": 3.47, "oxygen_bond_angstrom": 1.711, "share_of_its_oxygens_on_Si": 0.0, "share_of_its_oxygens_on_Hf": 0.68}}, "Si_O_Si_bridges": 46, "oxygens_on_one_Si": 4, "O_O_bonds": 0}, "structure_from_the_learned_potentials": {"cell_angstrom": [10.5, 10.5, 30.0], "elements": "Si O Si O O O O O O Si O O Si O O O Si O O O Si O O O Si O O O O O Si O Si Si Si Si Si Si O O O O O Si Si O O O Si O O Si O Si Si O O Si O Si O O O O Si O O O O O Si O O Hf O O O O O O O O Hf Hf O Hf O O Hf O O O O O O O O O Hf Hf Hf Hf Hf Hf Hf O Hf O O O O O Hf Hf Hf Hf O O O Hf O O O Hf O O O Hf O O O O O Hf Hf O O O O Hf O Hf O O O O O O Ge O O O V O O O V O O V O V O O Ge O O O V O V", "tags": "001010011000010001111111000001010000111000110110110101100110010001101110211221221112112121212112221212111221111211212211222211222212122112121221111111111111111111111111111", "positions_angstrom": [[4.132, 8.754, 6.002], [2.688, 8.373, 5.3], [9.562, 9.938, 12.98], [7.721, 10.191, 6.363], [8.819, 8.594, 12.501], [3.812, 10.216, 6.61], [1.936, 1.716, 6.121], [3.973, 3.059, 10.206], [3.266, 8.998, 12.419], [5.612, 3.394, 6.714], [0.353, 2.418, 8.21], [10.269, 0.332, 6.716], [8.254, 7.881, 8.538], [9.447, 2.857, 10.377], [8.756, 3.938, 7.973], [3.432, 5.638, 8.42], [9.342, 2.672, 8.804], [1.725, 1.622, 10.629], [0.588, 4.439, 11.741], [6.524, 2.905, 10.927], [3.227, 7.547, 11.771], [5.601, 5.24, 10.351], [8.511, 3.733, 12.561], [1.28, 6.13, 9.775], [0.407, 1.832, 6.672], [3.043, 1.366, 8.39], [9.001, 9.326, 8.52], [4.945, 4.82, 6.291], [0.233, 7.231, 5.622], [7.472, 6.783, 19.268], [9.237, 6.753, 6.06], [3.307, 7.75, 10.142], [8.638, 3.799, 6.346], [2.546, 6.866, 9.045], [3.883, 5.871, 6.865], [1.753, 7.31, 6.148], [0.765, 5.972, 11.295], [6.924, 3.353, 12.474], [4.051, 0.479, 10.75], [9.83, 2.774, 5.845], [2.514, 5.866, 5.97], [5.71, 3.415, 8.318], [0.207, 2.192, 12.71], [1.253, 1.115, 12.102], [7.04, 8.724, 6.144], [5.938, 4.575, 12.848], [8.337, 0.521, 12.798], [8.46, 1.379, 8.326], [5.46, 3.661, 9.914], [0.33, 10.27, 12.006], [4.424, 7.41, 6.89], [8.43, 7.358, 11.57], [5.634, 8.903, 5.34], [5.78, 5.844, 11.873], [9.918, 3.33, 11.857], [9.16, 6.843, 7.683], [8.917, 5.226, 5.632], [3.207, 1.645, 9.966], [7.934, 7.578, 10.05], [3.354, 1.25, 6.821], [6.888, 8.104, 7.666], [9.764, 6.498, 11.463], [7.098, 3.296, 6.049], [4.581, 2.198, 6.31], [8.854, 0.055, 7.476], [2.653, 0.895, 12.936], [5.328, 10.421, 12.994], [1.863, 7.658, 7.767], [7.12, 6.684, 12.195], [4.504, 6.716, 12.269], [3.873, 10.483, 12.298], [8.114, 7.74, 5.397], [9.077, 1.551, 24.645], [6.568, 1.493, 19.615], [7.976, 4.93, 20.992], [6.268, 1.548, 24.696], [9.078, 5.053, 24.643], [1.507, 0.846, 16.881], [1.338, 3.299, 22.884], [3.833, 8.549, 24.646], [10.079, 6.252, 18.826], [0.031, 4.876, 20.769], [10.494, 9.924, 16.407], [10.372, 10.298, 24.272], [3.54, 5.093, 18.469], [3.872, 3.395, 20.457], [3.828, 1.556, 24.641], [2.784, 9.169, 16.193], [7.705, 1.55, 23.173], [5.2, 8.486, 20.928], [3.869, 6.798, 22.687], [5.1, 1.684, 20.962], [9.084, 8.551, 24.646], [7.939, 3.204, 19.09], [3.49, 1.674, 18.25], [3.825, 5.053, 24.647], [6.267, 5.049, 24.697], [3.863, 3.306, 22.687], [6.69, 4.904, 19.319], [5.122, 6.8, 24.272], [6.529, 8.604, 19.438], [2.457, 5.051, 23.171], [9.436, 3.246, 20.622], [9.19, 6.682, 20.473], [3.84, 6.887, 20.573], [6.588, 3.3, 22.883], [10.375, 6.8, 24.268], [1.29, 5.573, 17.018], [7.997, 8.603, 21.0], [7.984, 1.503, 21.066], [10.482, 8.414, 20.484], [9.114, 3.298, 22.689], [1.293, 5.246, 19.106], [1.444, 1.486, 19.139], [7.705, 5.05, 23.172], [3.979, 10.303, 20.64], [9.117, 10.298, 22.688], [1.018, 5.05, 24.694], [5.397, 10.378, 19.237], [9.342, 10.241, 20.528], [1.018, 1.549, 24.7], [6.274, 8.551, 24.698], [6.591, 10.299, 22.88], [5.117, 3.3, 24.27], [7.899, 10.323, 19.053], [5.196, 5.134, 20.586], [6.593, 6.801, 22.886], [5.125, 10.298, 24.271], [1.341, 10.3, 22.884], [3.868, 10.296, 22.689], [6.294, 9.101, 17.331], [9.118, 6.801, 22.686], [2.171, 7.093, 19.278], [2.46, 8.551, 23.172], [2.454, 1.55, 23.173], [2.616, 1.376, 20.908], [2.719, 5.161, 21.04], [1.344, 6.802, 22.878], [10.499, 1.512, 20.697], [10.368, 3.298, 24.273], [2.041, 3.364, 19.474], [7.71, 8.55, 23.174], [1.025, 8.548, 24.695], [2.66, 8.67, 21.057], [1.868, 6.767, 12.179], [8.743, 9.031, 16.816], [10.304, 2.826, 18.471], [7.057, 10.403, 15.176], [1.279, 8.67, 19.245], [1.061, 7.226, 14.966], [4.618, 3.38, 16.267], [6.029, 5.404, 17.395], [4.902, 2.176, 17.225], [6.758, 1.561, 17.418], [8.726, 3.685, 16.398], [2.672, 9.917, 18.866], [7.458, 10.151, 16.839], [3.597, 6.687, 16.196], [9.193, 1.002, 16.724], [8.819, 2.557, 17.477], [4.842, 7.362, 18.742], [1.766, 7.055, 16.369], [5.41, 3.157, 18.932], [4.441, 0.734, 16.177], [6.794, 0.612, 13.612], [0.188, 10.254, 18.89], [10.159, 9.88, 14.486], [6.516, 2.306, 13.634], [3.075, 0.041, 17.009], [0.843, 8.309, 17.453], [4.498, 6.106, 17.538]]}, "structure_after_r2SCAN": {"cell_angstrom": [10.5, 10.5, 30.0], "elements": "Si O Si O O O O O O Si O O Si O O O Si O O O Si O O O Si O O O O O Si O Si Si Si Si Si Si O O O O O Si Si O O O Si O O Si O Si Si O O Si O Si O O O O Si O O O O O Si O O Hf O O O O O O O O Hf Hf O Hf O O Hf O O O O O O O O O Hf Hf Hf Hf Hf Hf Hf O Hf O O O O O Hf Hf Hf Hf O O O Hf O O O Hf O O O Hf O O O O O Hf Hf O O O O Hf O Hf O O O O O O Ge O O O V O O O V O O V O V O O Ge O O O V O V", "tags": "001010011000010001111111000001010000111000110110110101100110010001101110211221221112112121212112221212111221111211212211222211222212122112121221111111111111111111111111111", "positions_angstrom": [[4.132, 8.754, 6.002], [2.688, 8.373, 5.3], [9.468, 9.857, 12.918], [7.721, 10.191, 6.363], [8.834, 8.463, 12.468], [3.812, 10.216, 6.61], [1.936, 1.716, 6.121], [3.965, 2.993, 10.231], [3.19, 8.932, 12.463], [5.612, 3.394, 6.714], [0.353, 2.418, 8.21], [10.269, 0.332, 6.716], [8.254, 7.881, 8.538], [9.419, 2.855, 10.378], [8.756, 3.938, 7.973], [3.432, 5.638, 8.42], [9.342, 2.672, 8.804], [1.661, 1.624, 10.628], [0.586, 4.391, 11.749], [6.512, 2.865, 10.927], [3.167, 7.493, 11.788], [5.55, 5.184, 10.365], [8.48, 3.722, 12.567], [1.284, 6.099, 9.76], [0.407, 1.832, 6.672], [3.043, 1.366, 8.39], [9.001, 9.326, 8.52], [4.945, 4.82, 6.291], [0.233, 7.231, 5.622], [6.956, 6.612, 19.182], [9.237, 6.753, 6.06], [3.285, 7.734, 10.168], [8.638, 3.799, 6.346], [2.546, 6.866, 9.045], [3.883, 5.871, 6.865], [1.753, 7.31, 6.148], [0.727, 5.917, 11.26], [6.901, 3.317, 12.471], [3.916, 0.388, 10.722], [9.83, 2.774, 5.845], [2.514, 5.866, 5.97], [5.71, 3.415, 8.318], [0.128, 2.149, 12.716], [1.168, 1.084, 12.081], [7.04, 8.724, 6.144], [5.901, 4.521, 12.865], [8.205, 0.384, 12.711], [8.46, 1.379, 8.326], [5.438, 3.612, 9.914], [0.244, 10.24, 11.98], [4.424, 7.41, 6.89], [8.386, 7.26, 11.527], [5.634, 8.903, 5.34], [5.72, 5.784, 11.883], [9.885, 3.314, 11.86], [9.16, 6.843, 7.683], [8.917, 5.226, 5.632], [3.147, 1.614, 9.966], [7.886, 7.561, 10.032], [3.354, 1.25, 6.821], [6.888, 8.104, 7.666], [9.695, 6.372, 11.358], [7.098, 3.296, 6.049], [4.581, 2.198, 6.31], [8.854, 0.055, 7.476], [2.553, 0.84, 12.924], [5.225, 10.409, 12.912], [1.863, 7.658, 7.767], [7.067, 6.621, 12.164], [4.431, 6.637, 12.286], [3.755, 10.422, 12.272], [8.114, 7.74, 5.397], [8.514, 1.375, 24.546], [6.04, 1.321, 19.519], [7.442, 4.752, 20.9], [5.705, 1.372, 24.596], [8.515, 4.877, 24.544], [1.064, 0.694, 16.84], [0.775, 3.123, 22.785], [3.27, 8.373, 24.547], [9.563, 6.081, 18.727], [-0.496, 4.703, 20.67], [10.053, 9.789, 16.387], [9.809, 10.122, 24.173], [3.064, 4.952, 18.412], [3.354, 3.231, 20.369], [3.265, 1.38, 24.542], [2.347, 8.977, 16.191], [7.142, 1.374, 23.074], [4.66, 8.309, 20.828], [3.306, 6.622, 22.588], [4.574, 1.51, 20.864], [8.521, 8.375, 24.547], [7.426, 3.052, 18.993], [3.049, 1.483, 18.195], [3.262, 4.877, 24.548], [5.704, 4.873, 24.598], [3.3, 3.13, 22.588], [6.161, 4.739, 19.24], [4.559, 6.624, 24.173], [6.008, 8.427, 19.34], [1.894, 4.875, 23.072], [8.906, 3.083, 20.532], [8.67, 6.509, 20.37], [3.322, 6.693, 20.47], [6.025, 3.124, 22.784], [9.812, 6.624, 24.169], [0.818, 5.418, 16.923], [7.454, 8.453, 20.897], [7.447, 1.325, 20.962], [9.944, 8.24, 20.381], [8.551, 3.122, 22.59], [0.779, 5.074, 18.994], [0.927, 1.339, 19.054], [7.142, 4.874, 23.073], [3.456, 10.129, 20.546], [8.554, 10.122, 22.589], [0.455, 4.874, 24.595], [4.893, 10.194, 19.153], [8.818, 10.077, 20.433], [0.455, 1.373, 24.6], [5.711, 8.375, 24.599], [6.028, 10.123, 22.781], [4.554, 3.124, 24.171], [7.4, 10.161, 18.933], [4.676, 4.97, 20.521], [6.03, 6.625, 22.787], [4.562, 10.122, 24.172], [0.778, 10.124, 22.785], [3.305, 10.12, 22.59], [5.834, 8.928, 17.216], [8.555, 6.625, 22.587], [1.656, 6.914, 19.192], [1.897, 8.375, 23.073], [1.891, 1.374, 23.074], [2.083, 1.21, 20.813], [2.177, 4.979, 20.941], [0.781, 6.626, 22.779], [9.969, 1.345, 20.607], [9.805, 3.122, 24.173], [1.562, 3.196, 19.335], [7.146, 8.374, 23.074], [0.461, 8.372, 24.596], [2.105, 8.502, 20.95], [1.787, 6.739, 12.175], [8.305, 8.863, 16.735], [9.796, 2.696, 18.395], [6.743, 10.312, 15.118], [0.782, 8.496, 19.175], [0.613, 7.077, 14.879], [4.08, 3.244, 16.209], [5.544, 5.235, 17.307], [4.419, 2.027, 17.137], [6.27, 1.428, 17.33], [8.239, 3.531, 16.302], [2.178, 9.748, 18.79], [7.024, 9.982, 16.789], [3.13, 6.489, 16.078], [8.746, 0.866, 16.682], [8.312, 2.414, 17.393], [4.331, 7.206, 18.633], [1.305, 6.905, 16.284], [4.9, 3.002, 18.855], [3.959, 0.587, 16.104], [6.689, 0.551, 13.545], [-0.311, 10.085, 18.813], [9.95, 9.823, 14.459], [6.516, 2.252, 13.625], [2.625, -0.125, 16.974], [0.362, 8.139, 17.382], [4.014, 5.937, 17.432]]}, "run_times": ["melt and quench of 2 cells with the learned potential PET-MAD, 64 runs (171 atoms): 2,425 to 5,981 s each on 4 vCPUs (AMD EPYC, Intel Xeon).", "r²SCAN relaxation, 128 runs (171 atoms): 120 to 1,253 s each on 16 vCPUs (AMD EPYC, Intel Xeon).", "HSE06 single point, 4 runs (171 atoms): 640 to 1,909 s each on 16 vCPUs (AMD EPYC, Intel Xeon)."]}